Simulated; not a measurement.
{"formula": "BaLaAuTe2S", "space_group": "Cmcm", "property": "spin–orbit splittings at the band edges", "method": {"name": "r²SCAN with spin–orbit coupling", "program": "dft", "known_error": "In our tests on 11 semiconductors with no atom heavier than tellurium, r²SCAN's split-off energies were typically 5% under the measured ones (in Carrier and Wei, arXiv:cond-mat/0403409), while its gaps are usually too narrow, and its spin splittings have had only one test against measurement (Sakano et al., arXiv:1205.3005)."}, "notes": ["The bands, and so the gap, were made self-consistent with spin–orbit coupling, with no atom moved.", "The crystal has an inversion, which with time reversal keeps every level twofold, so no band's spins are split.", "Coordinates of k are in the reciprocal axes of the conventional cell.", "The remaining notes are on the crystal's structure and ground state.", "Without spin–orbit coupling, a narrow gap in r²SCAN+rVV10 of a compound of Sb, Te, Hg or Tl can be too wide as well as too narrow."], "values": {"r²SCAN_gap_without_the_coupling_eV": 1.12, "r²SCAN_gap_with_the_coupling_eV": 1.03, "valence_top_at": "Γ", "conduction_bottom_at": "zone-boundary point k = (0, 1, 0)", "valence_spin_splitting_meV": 0, "valence_spin_splitting_coefficient_α_eV_Å": 0, "conduction_spin_splitting_meV": 0, "conduction_spin_splitting_coefficient_α_eV_Å": 0}, "structure": {"cell": {"a": 4.458, "b": 14.866, "c": 10.985}, "sites": [["Ba", "4c", 0, 0.2761, 0.25], ["La", "4a", 0, 0, 0], ["Au", "4c", 0, 0.5256, 0.25], ["Te", "8f", 0, 0.3507, 0.5624], ["S", "4c", 0, 0.931, 0.25]], "relaxed_in": "r²SCAN+rVV10", "starting_structure": "a calculated one from the Open Quantum Materials Database"}, "ground_state": {"method": "r²SCAN+rVV10", "program": "dft", "energy_above_hull_meV_per_atom": 52, "magnetic_order": "none"}, "notes_on_the_results": {"notes": ["Without the coupling, neither edge is a threefold level that lies clear of the other bands, so no split-off energy is given."]}, "run_times": {"this_property": ["r²SCAN single point, 2 runs (12 atoms): 11 s (45 k-points) and 23 s (120 k-points) on 4 vCPUs (AMD EPYC).", "r²SCAN single point with band energies (12 atoms, 45 k-points, bands at 62 k-points): 11 s on 16 vCPUs (AMD EPYC).", "r²SCAN single point with band energies (12 atoms, 45 k-points, bands at 18 k-points): 22 s on 4 vCPUs (AMD EPYC).", "r²SCAN+SOC single point with band energies (12 atoms, 45 k-points, with a search for the band edges over many further k-points): 24 s on 16 vCPUs (AMD EPYC).", "Together these used 13 vCPU-minutes."]}}